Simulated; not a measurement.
{"formula": "ZrW2O8", "space_group": "C2/m", "property": "relaxed structure and formation energy", "method": {"name": "r²SCAN+rVV10", "program": "dft", "known_error": "On layered crystals in our tests, it missed measured formation enthalpies by 0.08 eV per atom and volumes by 1.9% on average. Its competing phases and elements may have used any of our builds. Put on one zero, their energies agreed within 0.13 meV per atom in nine of ten, but about one magnetic run in fifty ended in another state."}, "notes": ["The values with spin–orbit coupling rest on a further run, with no atom moved. All the others leave it out.", "The hull is built from a list of measured and predicted phases of these elements, in the same method. Most of those were relaxed by a learned potential and then loosely by DFT, which in a few left the potential's cell as it was.", "In our tests the cohesive energies of 22 transition metals missed by 0.4 eV per atom on average, and a compound carries its elements' errors in proportion.", "A label such as O1 counts that element's sites, in the structure's order.", "In a wide-gap oxide of Ti, V, Nb, Ta, Mo or W, the gap in r²SCAN+rVV10 is typically 0 to 15% below the measured edge of absorption, by our tests."], "caution": "Some of these results are doubtful; see the notes after them.", "structure": {"cell": {"a": 9.523, "b": 6.073, "c": 5.46, "beta": 95.55}, "sites": [["Zr", "2a", 0, 0, 0], ["W", "4i", 0.3552, 0, 0.3163], ["O", "4i", 0.1661, 0, 0.2845], ["O", "4i", 0.3981, 0, 0.6372], ["O", "8j", 0.1081, 0.2425, 0.8289]], "relaxed_in": "r²SCAN+rVV10", "before_relaxation": {"source": "a guess, made by putting other elements into another crystal's structure, and relaxing or resizing it with learned potentials", "space_group": "C2/m", "cell": {"a": 10.146, "b": 5.935, "c": 6.124, "beta": 91.95}, "sites": [["Zr", "2a", 0, 0, 0], ["W", "4i", 0.3408, 0, 0.291], ["O", "4i", 0.1716, 0, 0.1962], ["O", "4i", 0.3467, 0, 0.5725], ["O", "8j", 0.0814, 0.25, 0.8086]]}}, "values": {"formation_energy_eV_per_atom": -2.671, "energy_above_hull_meV_per_atom": 63, "cohesive_energy_eV_per_atom": 6.81, "band_gap_eV": 3.77, "gap_is_direct": false, "least_direct_gap_eV": 3.89, "density_g_per_cm3": 6.2, "volume_Å3_per_atom": 14.28, "magnetic_order": "none", "formation_energy_with_spin_orbit_eV_per_atom": -2.661, "band_gap_with_spin_orbit_eV": 3.75, "least_direct_gap_with_spin_orbit_eV": 3.83, "dimensions_of_bonding": 3, "is_polar": false, "nearest_neighbours_Å": {"W–O": 1.76, "Zr–O": 2.07}, "neighbours": {"Zr": "6 O (4 at 2.07 and 2 at 2.11 Å) [ZrO₆ octahedron]", "W": "5 O (4 at 1.76 to 1.80 and 1 at 2.34 Å)", "O1": "1 W at 1.79 Å and 1 Zr at 2.11 Å (W–O–Zr 138°)", "O2": "2 W at 1.76 and 2.34 Å (104° apart)", "O3": "1 W at 1.80 Å and 1 Zr at 2.07 Å (W–O–Zr 160°)"}, "shortest_distances_of_other_pairs_Å": {"W–W": 3.25, "Zr–W": 3.65}, "lowest_mixture_of_other_formulas": [{"formula": "WO3", "space_group": "P-1", "share_of_atoms": 0.727, "formation_energy_eV_per_atom": -2.332, "structure_is_from": "the Materials Project"}, {"formula": "ZrO2", "space_group": "P2_1/c", "share_of_atoms": 0.273, "formation_energy_eV_per_atom": -3.802, "structure_is_from": "the Materials Project"}], "energy_above_that_mixture_meV_per_atom": 63}, "measured": ["Measured on Zr(WO4)2 (P213): band gap 4.0 eV.", "Measured on ZrW2O8 (P213): band gap 4.0 eV (powder).", "Measured on ZrW2O8 (P213): density 5.072 g/cm³.", "Measured on ZrW2O8 (P213): density 5.08 g/cm³.", "Measured on Zr(WO4)2 (P213): optical gap 4.0 eV (at an unstated temperature).", "Measured on ZrW2O8 (P213): volume 17.44 Å³/atom (diffraction)."], "notes_on_the_results": {"notes": ["DFT reaches this structure both by itself and after a learned potential has taken the relaxation's first steps. No distortion of lower symmetry was looked for, except any that an order of spins or orbitals brings, so the crystal may be unstable against one.", "The crystal's relaxation moved far from the starting structure.", "Through its 6 O, Zr shares corners with 6 W. Through its 5 O, W shares an edge with 1 W, and corners with 3 Zr.", "The crystal's strongest bonds, judged by their lengths, formed layers before its relaxation, and now form a three-dimensional network. A bond that joins them, W–O, has shortened from 3.25 to 2.34 Å.", "The formation energy is relative to ω-Zr (lower in r²SCAN+rVV10 than its usual form), bcc W and O₂ molecules.", "Another structure of this formula, a measured one (COD 1000396) in space group P2_13, lies 24 meV per atom above the crystal.", "No moments survive from a start with parallel spins.", "The band gap is indirect, from a point near k = (0, 0.22, 0) to the zone-boundary point k = (0, 0, 0.5). The least direct gap lies at Γ. Here k is in the reciprocal axes of the conventional cell."]}, "run_times": {"relaxation_and_ground_state": ["The learned potential PET-MAD, first guess at the structure, which DFT may not use (11 atoms): 16 s on 4 vCPUs (Intel Xeon).", "r²SCAN+rVV10 single point, 3 runs (11 atoms): from 9 s (48 k-points) to 12 s (50 k-points, spin-polarised) on 4 vCPUs (AMD EPYC), summing to 32 s.", "r²SCAN+rVV10 single point (11 atoms, 240 k-points): 6 s on 16 vCPUs (AMD EPYC).", "r²SCAN+rVV10 relaxation, 2 runs (11 atoms): 6 s (64 k-points, 2 steps) and 13 s (60 k-points, 8 steps) on 16 vCPUs (AMD EPYC).", "r²SCAN+rVV10 relaxation, 2 runs (11 atoms): 10 s (48 k-points, 2 steps) and 22 s (36 k-points, 10 steps) on 4 vCPUs (AMD EPYC).", "r²SCAN+rVV10 single point with band energies (11 atoms, 64 k-points, bands at 123 k-points): 5 s on 16 vCPUs (AMD EPYC).", "r²SCAN+rVV10 single point with band energies (11 atoms, 64 k-points, bands at 19 k-points): 11 s on 4 vCPUs (AMD EPYC).", "r²SCAN+rVV10+SOC single point with band energies (11 atoms, 48 k-points, bands at 10 k-points): 11 s on 16 vCPUs (AMD EPYC).", "Together these used 17 vCPU-minutes."]}}